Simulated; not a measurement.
{"material": "amorphous Be₂Nb₂O₇ on 4H-SiC", "family": "amorphous insulators on GaN and silicon carbide", "design": {"channel": "4H-SiC", "host": "Nb", "guest": "Be", "share": 0.5, "nitrogen": 0}, "what": "one periodic stack of amorphous Be₂Nb₂O₇ and 4H-SiC(0001), with two interfaces", "formula": "Be20Nb20C120H24O82Si120", "method": "Quenched from the melt with the learned potential PET-MAD, and partly relaxed in r²SCAN with the channel's inner planes held. The barriers use this stack's line-up, HSE06 edges for the channel, and dielectric-dependent PBE0 edges for the vibrating glass. The channel is two mirrored halves, whose backs are capped with hydrogen and face each other across a gap.", "check_against_measurements": {"summary": "Barriers for holes were compared with 18 photoemission values from three groups, mostly of simple oxides on GaN. A change of insulator within one group's values was 0.63 eV off, against 1.03 eV for predicting no change, but among the metal oxides alone it was hardly better than predicting no change. Barriers for electrons failed the same check (1.6 eV off, no better than no change), and oxynitrides, the interface's own dipole and the other properties are unchecked.", "properties": {"barrier for holes": {"bar": "missed, with an error in a change of 0.63 eV, where 0.5 was allowed and predicting no change gives 1.03", "least_change_taken_as_resolved": "0.65 eV"}}, "failed": {"barrier for electrons": "an error in a change of 1.63 eV, against a bar of 0.50 and 1.60 for predicting no change"}}, "known_limit": "Against 12 measured cases on GaN and SiC, ten of this method's conduction edges were within about 0.8 eV, as often high as low. MgO's was about 3 eV too low, and that of an oxide of Al and Ti 1.5 eV too high. So a change in the barrier for electrons between insulators was no better than predicting none.", "caveats": ["By our own rule, a cell is partly crystallised if its cations' strongest Bragg peak is over half a perfect crystal's. Glassy ones have 0.15 to 0.4 of it, and some lie between.", "The hybrid's gaps of these glasses can miss those of real films by about 2 eV either way. Silica's is 9.9 eV against a measured 8.9 (Afanas'ev and Stesmans, 2000), and MgO's barriers on GaN are 2.3 eV for holes and 0.1 for electrons, against a measured 1.2 and 2.8 (Supardan and colleagues, 2019)."], "quench_ps": 15.0, "partly_crystallised": false, "strongest_bragg_peak_of_the_cations": 0.298, "barriers_ev": {"electrons": -0.299, "holes": 2.718}, "r2scan_gap_at_one_k_point_ev": 1.571, "largest_force_left_ev_angstrom": 0.131, "structure_from_learned_potential": {"lattice_angstrom": [[9.228, 5.328, 0.0], [-9.228, 5.328, 0.0], [0.0, 0.0, 45.087]], "sites_fractional": [["Si", 0.9941, 0.4943, 0.6075], ["Si", 0.1713, 0.8328, 0.6083], ["Si", 0.994, 0.9949, 0.6093], ["Si", 0.1585, 0.3314, 0.6089], ["Si", 0.3304, 0.665, 0.6088], ["Si", 0.3279, 0.1641, 0.6086], ["Si", 0.4942, 0.497, 0.6087], ["Si", 0.6617, 0.8298, 0.6069], ["Si", 0.499, 0.006, 0.6074], ["Si", 0.6668, 0.3332, 0.6068], ["Si", 0.8331, 0.662, 0.6084], ["Si", 0.8277, 0.1665, 0.6073], ["C", 0.1635, 0.6632, 0.5946], ["C", 0.331, 0.001, 0.5934], ["C", 0.1615, 0.1646, 0.5953], ["C", 0.3289, 0.498, 0.5945], ["C", 0.4959, 0.8341, 0.5944], ["C", 0.4961, 0.3314, 0.5949], ["C", 0.6641, 0.6629, 0.5944], ["C", 0.8299, 0.9983, 0.5946], ["C", 0.6641, 0.1663, 0.5924], ["C", 0.8318, 0.4984, 0.5926], ["C", 0.0008, 0.832, 0.5952], ["C", 0.9959, 0.3304, 0.5931], ["Si", 0.166, 0.666, 0.5524], ["Si", 0.3328, 0.0004, 0.5519], ["Si", 0.1655, 0.1661, 0.5527], ["Si", 0.3324, 0.4997, 0.5525], ["Si", 0.499, 0.8335, 0.5523], ["Si", 0.4992, 0.3331, 0.5524], ["Si", 0.6661, 0.6654, 0.5523], ["Si", 0.833, 0.9999, 0.5523], ["Si", 0.6664, 0.1666, 0.5515], ["Si", 0.8332, 0.4998, 0.5516], ["Si", 0.0004, 0.8332, 0.5527], ["Si", 0.9994, 0.3329, 0.5518], ["C", 0.1667, 0.5, 0.5381], ["C", 0.3333, 0.8333, 0.5381], ["C", 0.1667, 1.0, 0.5381], ["C", 0.3333, 0.3333, 0.5381], ["C", 0.5, 0.6667, 0.5381], ["C", 0.5, 0.1667, 0.5381], ["C", 0.6667, 0.5, 0.5381], ["C", 0.8333, 0.8333, 0.5381], ["C", 0.6667, 1.0, 0.5381], ["C", 0.8333, 0.3333, 0.5381], ["C", 0.0, 0.6667, 0.5381], ["C", 0.0, 0.1667, 0.5381], ["Si", 0.1667, 0.5, 0.4961], ["Si", 0.3333, 0.8333, 0.4961], ["Si", 0.1667, 1.0, 0.4961], ["Si", 0.3333, 0.3333, 0.4961], ["Si", 0.5, 0.6667, 0.4961], ["Si", 0.5, 0.1667, 0.4961], ["Si", 0.6667, 0.5, 0.4961], ["Si", 0.8333, 0.8333, 0.4961], ["Si", 0.6667, 1.0, 0.4961], ["Si", 0.8333, 0.3333, 0.4961], ["Si", 0.0, 0.6667, 0.4961], ["Si", 0.0, 0.1667, 0.4961], ["C", 0.1667, 0.6667, 0.4821], ["C", 0.3333, 0.0, 0.4821], ["C", 0.1667, 0.1667, 0.4821], ["C", 0.3333, 0.5, 0.4821], ["C", 0.5, 0.8333, 0.4821], ["C", 0.5, 0.3333, 0.4821], ["C", 0.6667, 0.6667, 0.4821], ["C", 0.8333, 0.0, 0.4821], ["C", 0.6667, 0.1667, 0.4821], ["C", 0.8333, 0.5, 0.4821], ["C", 0.0, 0.8333, 0.4821], ["C", 0.0, 0.3333, 0.4821], ["Si", 0.1667, 0.6667, 0.4403], ["Si", 0.3333, 0.0, 0.4403], ["Si", 0.1667, 0.1667, 0.4403], ["Si", 0.3333, 0.5, 0.4403], ["Si", 0.5, 0.8333, 0.4403], ["Si", 0.5, 0.3333, 0.4403], ["Si", 0.6667, 0.6667, 0.4403], ["Si", 0.8333, 0.0, 0.4403], ["Si", 0.6667, 0.1667, 0.4403], ["Si", 0.8333, 0.5, 0.4403], ["Si", 0.0, 0.8333, 0.4403], ["Si", 0.0, 0.3333, 0.4403], ["C", 1.0, 0.5, 0.4264], ["C", 0.1667, 0.8333, 0.4264], ["C", 0.0, 0.0, 0.4264], ["C", 0.1667, 0.3333, 0.4264], ["C", 0.3333, 0.6667, 0.4264], ["C", 0.3333, 0.1667, 0.4264], ["C", 0.5, 0.5, 0.4264], ["C", 0.6667, 0.8333, 0.4264], ["C", 0.5, 1.0, 0.4264], ["C", 0.6667, 0.3333, 0.4264], ["C", 0.8333, 0.6667, 0.4264], ["C", 0.8333, 0.1667, 0.4264], ["Si", 1.0, 0.5, 0.3844], ["Si", 0.1667, 0.8333, 0.3844], ["Si", 0.0, 0.0, 0.3844], ["Si", 0.1667, 0.3333, 0.3844], ["Si", 0.3333, 0.6667, 0.3844], ["Si", 0.3333, 0.1667, 0.3844], ["Si", 0.5, 0.5, 0.3844], ["Si", 0.6667, 0.8333, 0.3844], ["Si", 0.5, 1.0, 0.3844], ["Si", 0.6667, 0.3333, 0.3844], ["Si", 0.8333, 0.6667, 0.3844], ["Si", 0.8333, 0.1667, 0.3844], ["C", 0.1667, 0.6667, 0.3704], ["C", 0.3333, 0.0, 0.3704], ["C", 0.1667, 0.1667, 0.3704], ["C", 0.3333, 0.5, 0.3704], ["C", 0.5, 0.8333, 0.3704], ["C", 0.5, 0.3333, 0.3704], ["C", 0.6667, 0.6667, 0.3704], ["C", 0.8333, 0.0, 0.3704], ["C", 0.6667, 0.1667, 0.3704], ["C", 0.8333, 0.5, 0.3704], ["C", 0.0, 0.8333, 0.3704], ["C", 0.0, 0.3333, 0.3704], ["H", 0.1667, 0.6667, 0.3467], ["H", 0.3333, 0.0, 0.3467], ["H", 0.1667, 0.1667, 0.3467], ["H", 0.3333, 0.5, 0.3467], ["H", 0.5, 0.8333, 0.3467], ["H", 0.5, 0.3333, 0.3467], ["H", 0.6667, 0.6667, 0.3467], ["H", 0.8333, 0.0, 0.3467], ["H", 0.6667, 0.1667, 0.3467], ["H", 0.8333, 0.5, 0.3467], ["H", 0.0, 0.8333, 0.3467], ["H", 0.0, 0.3333, 0.3467], ["Si", 0.0023, 0.5067, 0.9995], ["Si", 0.1707, 0.8402, 0.9985], ["Si", 0.0013, 0.0053, 0.9997], ["Si", 0.1733, 0.3385, 0.9988], ["Si", 0.3398, 0.6711, 0.9996], ["Si", 0.3334, 0.1697, 0.9983], ["Si", 0.5004, 0.5025, 0.0009], ["Si", 0.6714, 0.8383, 0.0002], ["Si", 0.5029, 0.0014, 0.9994], ["Si", 0.672, 0.3399, 0.9985], ["Si", 0.8293, 0.67, 0.999], ["Si", 0.838, 0.1697, 0.999], ["C", 0.1711, 0.6721, 0.0125], ["C", 0.3357, 0.0043, 0.0132], ["C", 0.1681, 0.1707, 0.0137], ["C", 0.3345, 0.5037, 0.0143], ["C", 0.5033, 0.8357, 0.0143], ["C", 0.5029, 0.3355, 0.0129], ["C", 0.667, 0.6692, 0.0143], ["C", 0.8361, 0.0045, 0.0146], ["C", 0.6703, 0.1714, 0.0123], ["C", 0.8357, 0.5059, 0.0136], ["C", 0.0004, 0.8357, 0.0122], ["C", 0.0047, 0.3394, 0.0123], ["Si", 0.1676, 0.6679, 0.0552], ["Si", 0.3335, 0.0008, 0.0552], ["Si", 0.1668, 0.1674, 0.0555], ["Si", 0.3333, 0.5006, 0.0559], ["Si", 0.5005, 0.8335, 0.0558], ["Si", 0.5006, 0.3332, 0.0552], ["Si", 0.6669, 0.6671, 0.0559], ["Si", 0.8338, 0.0009, 0.0559], ["Si", 0.6672, 0.1675, 0.055], ["Si", 0.8335, 0.5011, 0.0555], ["Si", 0.0001, 0.8336, 0.0551], ["Si", 0.001, 0.3343, 0.0551], ["C", 0.1667, 0.5, 0.0697], ["C", 0.3333, 0.8333, 0.0697], ["C", 0.1667, 1.0, 0.0697], ["C", 0.3333, 0.3333, 0.0697], ["C", 0.5, 0.6667, 0.0697], ["C", 0.5, 0.1667, 0.0697], ["C", 0.6667, 0.5, 0.0697], ["C", 0.8333, 0.8333, 0.0697], ["C", 0.6667, 1.0, 0.0697], ["C", 0.8333, 0.3333, 0.0697], ["C", 0.0, 0.6667, 0.0697], ["C", 0.0, 0.1667, 0.0697], ["Si", 0.1667, 0.5, 0.1117], ["Si", 0.3333, 0.8333, 0.1117], ["Si", 0.1667, 1.0, 0.1117], ["Si", 0.3333, 0.3333, 0.1117], ["Si", 0.5, 0.6667, 0.1117], ["Si", 0.5, 0.1667, 0.1117], ["Si", 0.6667, 0.5, 0.1117], ["Si", 0.8333, 0.8333, 0.1117], ["Si", 0.6667, 1.0, 0.1117], ["Si", 0.8333, 0.3333, 0.1117], ["Si", 0.0, 0.6667, 0.1117], ["Si", 0.0, 0.1667, 0.1117], ["C", 0.1667, 0.6667, 0.1257], ["C", 0.3333, 0.0, 0.1257], ["C", 0.1667, 0.1667, 0.1257], ["C", 0.3333, 0.5, 0.1257], ["C", 0.5, 0.8333, 0.1257], ["C", 0.5, 0.3333, 0.1257], ["C", 0.6667, 0.6667, 0.1257], ["C", 0.8333, 0.0, 0.1257], ["C", 0.6667, 0.1667, 0.1257], ["C", 0.8333, 0.5, 0.1257], ["C", 0.0, 0.8333, 0.1257], ["C", 0.0, 0.3333, 0.1257], ["Si", 0.1667, 0.6667, 0.1675], ["Si", 0.3333, 0.0, 0.1675], ["Si", 0.1667, 0.1667, 0.1675], ["Si", 0.3333, 0.5, 0.1675], ["Si", 0.5, 0.8333, 0.1675], ["Si", 0.5, 0.3333, 0.1675], ["Si", 0.6667, 0.6667, 0.1675], ["Si", 0.8333, 0.0, 0.1675], ["Si", 0.6667, 0.1667, 0.1675], ["Si", 0.8333, 0.5, 0.1675], ["Si", 0.0, 0.8333, 0.1675], ["Si", 0.0, 0.3333, 0.1675], ["C", 1.0, 0.5, 0.1814], ["C", 0.1667, 0.8333, 0.1814], ["C", 0.0, 0.0, 0.1814], ["C", 0.1667, 0.3333, 0.1814], ["C", 0.3333, 0.6667, 0.1814], ["C", 0.3333, 0.1667, 0.1814], ["C", 0.5, 0.5, 0.1814], ["C", 0.6667, 0.8333, 0.1814], ["C", 0.5, 1.0, 0.1814], ["C", 0.6667, 0.3333, 0.1814], ["C", 0.8333, 0.6667, 0.1814], ["C", 0.8333, 0.1667, 0.1814], ["Si", 1.0, 0.5, 0.2234], ["Si", 0.1667, 0.8333, 0.2234], ["Si", 0.0, 0.0, 0.2234], ["Si", 0.1667, 0.3333, 0.2234], ["Si", 0.3333, 0.6667, 0.2234], ["Si", 0.3333, 0.1667, 0.2234], ["Si", 0.5, 0.5, 0.2234], ["Si", 0.6667, 0.8333, 0.2234], ["Si", 0.5, 1.0, 0.2234], ["Si", 0.6667, 0.3333, 0.2234], ["Si", 0.8333, 0.6667, 0.2234], ["Si", 0.8333, 0.1667, 0.2234], ["C", 0.1667, 0.6667, 0.2374], ["C", 0.3333, 0.0, 0.2374], ["C", 0.1667, 0.1667, 0.2374], ["C", 0.3333, 0.5, 0.2374], ["C", 0.5, 0.8333, 0.2374], ["C", 0.5, 0.3333, 0.2374], ["C", 0.6667, 0.6667, 0.2374], ["C", 0.8333, 0.0, 0.2374], ["C", 0.6667, 0.1667, 0.2374], ["C", 0.8333, 0.5, 0.2374], ["C", 0.0, 0.8333, 0.2374], ["C", 0.0, 0.3333, 0.2374], ["H", 0.1667, 0.6667, 0.2611], ["H", 0.3333, 0.0, 0.2611], ["H", 0.1667, 0.1667, 0.2611], ["H", 0.3333, 0.5, 0.2611], ["H", 0.5, 0.8333, 0.2611], ["H", 0.5, 0.3333, 0.2611], ["H", 0.6667, 0.6667, 0.2611], ["H", 0.8333, 0.0, 0.2611], ["H", 0.6667, 0.1667, 0.2611], ["H", 0.8333, 0.5, 0.2611], ["H", 0.0, 0.8333, 0.2611], ["H", 0.0, 0.3333, 0.2611], ["Nb", 0.9004, 0.8759, 0.6831], ["O", 0.9504, 0.3001, 0.6924], ["O", 0.1749, 0.0307, 0.9086], ["O", 0.7926, 0.8124, 0.7635], ["Nb", 0.5313, 0.6809, 0.6743], ["O", 0.5587, 0.8396, 0.8807], ["O", 0.7415, 0.5251, 0.7876], ["O", 0.8539, 0.1672, 0.9631], ["O", 0.8887, 0.4312, 0.9011], ["O", 0.9168, 0.0718, 0.8025], ["O", 0.0386, 0.1693, 0.9108], ["Be", 0.5587, 0.9891, 0.7719], ["O", 0.0159, 0.805, 0.7985], ["O", 0.6143, 0.2208, 0.8836], ["Nb", 0.17, 0.8643, 0.9191], ["O", 0.7995, 0.8587, 0.9147], ["Be", 0.3419, 0.0087, 0.6577], ["O", 0.1368, 0.327, 0.645], ["Be", 0.663, 0.1787, 0.6569], ["O", 0.3507, 0.8551, 0.9177], ["O", 0.2157, 0.8445, 0.6441], ["O", 0.9859, 0.4969, 0.7373], ["O", 0.7371, 0.0711, 0.9102], ["Be", 0.1747, 0.8296, 0.7077], ["O", 0.2972, 0.953, 0.8104], ["Be", 0.2968, 0.966, 0.8495], ["O", 0.6633, 0.284, 0.744], ["O", 0.1802, 0.6908, 0.6949], ["O", 0.3819, 0.4049, 0.7559], ["O", 0.3206, 0.1744, 0.9628], ["Nb", 0.0797, 0.4375, 0.7715], ["O", 0.0893, 0.0342, 0.7622], ["Be", 0.6451, 0.7924, 0.9012], ["O", 0.6475, 0.1769, 0.6925], ["Nb", 0.2032, 0.1906, 0.8773], ["Nb", 0.6137, 0.7729, 0.7801], ["O", 0.839, 0.6021, 0.8498], ["O", 0.5733, 0.1094, 0.7942], ["O", 0.2873, 0.103, 0.858], ["Be", 0.369, 0.5167, 0.7361], ["O", 0.8393, 0.6424, 0.6439], ["O", 0.1601, 0.3391, 0.7942], ["O", 0.3645, 0.1262, 0.7519], ["Be", 0.0009, 0.1983, 0.7098], ["O", 0.7057, 0.7517, 0.8178], ["O", 0.3313, 0.6696, 0.6455], ["Nb", 0.3429, 0.7523, 0.8767], ["O", 0.9868, 0.7032, 0.9172], ["O", 0.4379, 0.5981, 0.8015], ["O", 0.8194, 0.1829, 0.6434], ["Be", 0.9789, 0.3229, 0.6574], ["O", 0.6936, 0.3393, 0.8336], ["Be", 0.403, 0.8397, 0.9488], ["O", 0.3517, 0.6771, 0.9621], ["O", 0.0359, 0.8425, 0.6975], ["Nb", 0.1869, 0.9367, 0.7752], ["O", 0.8059, 0.6627, 0.9614], ["Nb", 0.6456, 0.0638, 0.8756], ["Nb", 0.6899, 0.3161, 0.7942], ["Be", 0.4856, 0.8218, 0.7272], ["O", 0.7848, 0.1158, 0.8476], ["O", 0.6861, 0.3364, 0.6429], ["O", 0.4732, 0.8462, 0.7961], ["O", 0.1844, 0.8305, 0.7442], ["Nb", 0.8872, 0.0527, 0.9338], ["O", 0.814, 0.4775, 0.6908], ["Nb", 0.9112, 0.0366, 0.7638], ["O", 0.4571, 0.9688, 0.851], ["O", 0.6945, 0.9721, 0.7656], ["O", 0.7062, 0.7181, 0.6917], ["O", 0.4734, 0.491, 0.6453], ["Be", 0.7191, 0.7423, 0.9432], ["O", 0.4884, 0.5062, 0.965], ["Be", 0.4566, 0.9733, 0.8149], ["O", 0.6479, 0.812, 0.6428], ["Nb", 0.8473, 0.5184, 0.9372], ["O", 0.4577, 0.3052, 0.7967], ["O", 0.1863, 0.6083, 0.7897], ["O", 0.3203, 0.1519, 0.6455], ["O", 0.9907, 0.5206, 0.9629], ["O", 0.3293, 0.9834, 0.6931], ["Be", 0.34, 0.6862, 0.807], ["O", 0.1609, 0.2302, 0.699], ["Be", 0.9168, 0.1085, 0.8356], ["O", 0.317, 0.3619, 0.8479], ["Be", 0.4073, 0.2832, 0.7627], ["O", 0.4422, 0.2691, 0.6984], ["O", 0.4865, 0.9598, 0.7394], ["O", 0.9977, 0.0123, 0.9634], ["Be", 0.2509, 0.2436, 0.9454], ["O", 0.5046, 0.0423, 0.6433], ["Nb", 0.35, 0.398, 0.8074], ["O", 0.6918, 0.4976, 0.9062], ["O", 0.4926, 0.6966, 0.7454], ["Be", 0.1377, 0.5758, 0.719], ["Be", 0.2346, 0.7205, 0.663], ["O", 0.3074, 0.6694, 0.8409], ["O", 0.4933, 0.8058, 0.6938], ["Nb", 0.8312, 0.6791, 0.8133], ["Nb", 0.4773, 0.117, 0.7186], ["O", 0.5609, 0.6543, 0.92], ["O", 0.977, 0.475, 0.6439], ["O", 0.2004, 0.3483, 0.9621], ["O", 0.2135, 0.507, 0.7365], ["O", 0.3179, 0.3381, 0.9144], ["Nb", 0.3728, 0.5211, 0.9332], ["O", 0.7008, 0.3691, 0.9621], ["O", 0.1764, 0.8479, 0.9619], ["O", 0.0439, 0.1278, 0.8541], ["O", 0.3978, 0.5058, 0.6978], ["O", 0.9687, 0.2192, 0.7451], ["Nb", 0.7471, 0.4218, 0.8762], ["Nb", 0.8226, 0.3521, 0.7148], ["O", 0.9033, 0.0158, 0.7079], ["O", 0.8807, 0.3547, 0.7882], ["O", 0.2951, 0.5897, 0.9019], ["O", 0.6903, 0.8417, 0.9645], ["Nb", 0.3235, 0.3166, 0.678], ["Be", 0.8271, 0.4937, 0.6559], ["O", 0.2071, 0.8275, 0.8732], ["O", 0.4967, 0.9799, 0.9642], ["O", 0.9744, 0.9742, 0.6456]]}, "structure_after_r2scan": {"lattice_angstrom": [[9.228, 5.328, 0.0], [-9.228, 5.328, 0.0], [0.0, 0.0, 45.087]], "sites_fractional": [["Si", 0.9947, 0.4931, 0.6076], ["Si", 0.1714, 0.8307, 0.6083], ["Si", 0.9947, 0.9929, 0.6093], ["Si", 0.1589, 0.3297, 0.609], ["Si", 0.3313, 0.6632, 0.6087], ["Si", 0.3284, 0.1619, 0.6086], ["Si", 0.4943, 0.4949, 0.6085], ["Si", 0.6626, 0.8284, 0.6071], ["Si", 0.4997, 0.0039, 0.6073], ["Si", 0.667, 0.3318, 0.607], ["Si", 0.8337, 0.661, 0.6087], ["Si", 0.8282, 0.1647, 0.6073], ["C", 0.1639, 0.6616, 0.5947], ["C", 0.3314, 0.999, 0.5935], ["C", 0.1621, 0.1631, 0.5956], ["C", 0.3294, 0.4964, 0.5946], ["C", 0.497, 0.8327, 0.5946], ["C", 0.4966, 0.3297, 0.5951], ["C", 0.6648, 0.6617, 0.5947], ["C", 0.8306, 0.9969, 0.5948], ["C", 0.6647, 0.1651, 0.5926], ["C", 0.832, 0.4974, 0.593], ["C", 0.0012, 0.8303, 0.5953], ["C", 0.9964, 0.3293, 0.5933], ["Si", 0.1659, 0.6655, 0.5523], ["Si", 0.3329, 0.0001, 0.5519], ["Si", 0.1656, 0.1659, 0.5527], ["Si", 0.3323, 0.4993, 0.5524], ["Si", 0.4992, 0.8333, 0.5523], ["Si", 0.4993, 0.3327, 0.5524], ["Si", 0.6662, 0.6652, 0.5524], ["Si", 0.8331, 0.9996, 0.5523], ["Si", 0.6664, 0.1664, 0.5514], ["Si", 0.8332, 0.4996, 0.5517], ["Si", 0.0005, 0.8328, 0.5527], ["Si", 0.9994, 0.3327, 0.5519], ["C", 0.1667, 0.5, 0.5381], ["C", 0.3333, 0.8333, 0.5381], ["C", 0.1667, 1.0, 0.5381], ["C", 0.3333, 0.3333, 0.5381], ["C", 0.5, 0.6667, 0.5381], ["C", 0.5, 0.1667, 0.5381], ["C", 0.6667, 0.5, 0.5381], ["C", 0.8333, 0.8333, 0.5381], ["C", 0.6667, 1.0, 0.5381], ["C", 0.8333, 0.3333, 0.5381], ["C", 0.0, 0.6667, 0.5381], ["C", 0.0, 0.1667, 0.5381], ["Si", 0.1667, 0.5, 0.4961], ["Si", 0.3333, 0.8333, 0.4961], ["Si", 0.1667, 1.0, 0.4961], ["Si", 0.3333, 0.3333, 0.4961], ["Si", 0.5, 0.6667, 0.4961], ["Si", 0.5, 0.1667, 0.4961], ["Si", 0.6667, 0.5, 0.4961], ["Si", 0.8333, 0.8333, 0.4961], ["Si", 0.6667, 1.0, 0.4961], ["Si", 0.8333, 0.3333, 0.4961], ["Si", 0.0, 0.6667, 0.4961], ["Si", 0.0, 0.1667, 0.4961], ["C", 0.1667, 0.6667, 0.4821], ["C", 0.3333, 0.0, 0.4821], ["C", 0.1667, 0.1667, 0.4821], ["C", 0.3333, 0.5, 0.4821], ["C", 0.5, 0.8333, 0.4821], ["C", 0.5, 0.3333, 0.4821], ["C", 0.6667, 0.6667, 0.4821], ["C", 0.8333, 0.0, 0.4821], ["C", 0.6667, 0.1667, 0.4821], ["C", 0.8333, 0.5, 0.4821], ["C", 0.0, 0.8333, 0.4821], ["C", 0.0, 0.3333, 0.4821], ["Si", 0.1667, 0.6667, 0.4403], ["Si", 0.3333, 0.0, 0.4403], ["Si", 0.1667, 0.1667, 0.4403], ["Si", 0.3333, 0.5, 0.4403], ["Si", 0.5, 0.8333, 0.4403], ["Si", 0.5, 0.3333, 0.4403], ["Si", 0.6667, 0.6667, 0.4403], ["Si", 0.8333, 0.0, 0.4403], ["Si", 0.6667, 0.1667, 0.4403], ["Si", 0.8333, 0.5, 0.4403], ["Si", 0.0, 0.8333, 0.4403], ["Si", 0.0, 0.3333, 0.4403], ["C", 1.0, 0.5, 0.4264], ["C", 0.1667, 0.8333, 0.4264], ["C", 0.0, 0.0, 0.4264], ["C", 0.1667, 0.3333, 0.4264], ["C", 0.3333, 0.6667, 0.4264], ["C", 0.3333, 0.1667, 0.4264], ["C", 0.5, 0.5, 0.4264], ["C", 0.6667, 0.8333, 0.4264], ["C", 0.5, 1.0, 0.4264], ["C", 0.6667, 0.3333, 0.4264], ["C", 0.8333, 0.6667, 0.4264], ["C", 0.8333, 0.1667, 0.4264], ["Si", 1.0, 0.5, 0.3844], ["Si", 0.1667, 0.8333, 0.3844], ["Si", 0.0, 0.0, 0.3844], ["Si", 0.1667, 0.3333, 0.3844], ["Si", 0.3333, 0.6667, 0.3844], ["Si", 0.3333, 0.1667, 0.3844], ["Si", 0.5, 0.5, 0.3844], ["Si", 0.6667, 0.8333, 0.3844], ["Si", 0.5, 1.0, 0.3844], ["Si", 0.6667, 0.3333, 0.3844], ["Si", 0.8333, 0.6667, 0.3844], ["Si", 0.8333, 0.1667, 0.3844], ["C", 0.1667, 0.6667, 0.3704], ["C", 0.3333, 0.0, 0.3704], ["C", 0.1667, 0.1667, 0.3704], ["C", 0.3333, 0.5, 0.3704], ["C", 0.5, 0.8333, 0.3704], ["C", 0.5, 0.3333, 0.3704], ["C", 0.6667, 0.6667, 0.3704], ["C", 0.8333, 0.0, 0.3704], ["C", 0.6667, 0.1667, 0.3704], ["C", 0.8333, 0.5, 0.3704], ["C", 0.0, 0.8333, 0.3704], ["C", 0.0, 0.3333, 0.3704], ["H", 0.1667, 0.6667, 0.3467], ["H", 0.3333, 0.0, 0.3467], ["H", 0.1667, 0.1667, 0.3467], ["H", 0.3333, 0.5, 0.3467], ["H", 0.5, 0.8333, 0.3467], ["H", 0.5, 0.3333, 0.3467], ["H", 0.6667, 0.6667, 0.3467], ["H", 0.8333, 0.0, 0.3467], ["H", 0.6667, 0.1667, 0.3467], ["H", 0.8333, 0.5, 0.3467], ["H", 0.0, 0.8333, 0.3467], ["H", 0.0, 0.3333, 0.3467], ["Si", 0.0017, 0.5049, 0.9998], ["Si", 0.1708, 0.8387, 0.9988], ["Si", 0.0011, 0.0035, 0.0002], ["Si", 0.173, 0.3369, 0.9993], ["Si", 0.3395, 0.6691, 0.0001], ["Si", 0.3331, 0.1679, 0.9988], ["Si", 0.5003, 0.5011, 0.0014], ["Si", 0.6713, 0.8366, 0.0005], ["Si", 0.5019, 0.9992, 0.9997], ["Si", 0.6712, 0.3377, 0.9989], ["Si", 0.8293, 0.668, 0.9993], ["Si", 0.8372, 0.1674, 0.9994], ["C", 0.1707, 0.6705, 0.0125], ["C", 0.3355, 0.0029, 0.0134], ["C", 0.1678, 0.1691, 0.014], ["C", 0.3344, 0.5022, 0.0145], ["C", 0.5035, 0.8342, 0.0144], ["C", 0.5027, 0.334, 0.013], ["C", 0.667, 0.6678, 0.0144], ["C", 0.8358, 0.0028, 0.0147], ["C", 0.6697, 0.1695, 0.0123], ["C", 0.8353, 0.5043, 0.0137], ["C", 0.0004, 0.834, 0.0122], ["C", 0.0041, 0.3378, 0.0123], ["Si", 0.1676, 0.6675, 0.0553], ["Si", 0.3334, 0.0005, 0.0553], ["Si", 0.1666, 0.1671, 0.0556], ["Si", 0.3332, 0.5004, 0.0561], ["Si", 0.5006, 0.8331, 0.0559], ["Si", 0.5006, 0.3329, 0.0554], ["Si", 0.6668, 0.6668, 0.056], ["Si", 0.8336, 0.0006, 0.056], ["Si", 0.667, 0.1671, 0.0551], ["Si", 0.8333, 0.5008, 0.0557], ["Si", 0.9999, 0.8332, 0.0552], ["Si", 0.0009, 0.334, 0.0552], ["C", 0.1667, 0.5, 0.0697], ["C", 0.3333, 0.8333, 0.0697], ["C", 0.1667, 1.0, 0.0697], ["C", 0.3333, 0.3333, 0.0697], ["C", 0.5, 0.6667, 0.0697], ["C", 0.5, 0.1667, 0.0697], ["C", 0.6667, 0.5, 0.0697], ["C", 0.8333, 0.8333, 0.0697], ["C", 0.6667, 1.0, 0.0697], ["C", 0.8333, 0.3333, 0.0697], ["C", 0.0, 0.6667, 0.0697], ["C", 0.0, 0.1667, 0.0697], ["Si", 0.1667, 0.5, 0.1117], ["Si", 0.3333, 0.8333, 0.1117], ["Si", 0.1667, 1.0, 0.1117], ["Si", 0.3333, 0.3333, 0.1117], ["Si", 0.5, 0.6667, 0.1117], ["Si", 0.5, 0.1667, 0.1117], ["Si", 0.6667, 0.5, 0.1117], ["Si", 0.8333, 0.8333, 0.1117], ["Si", 0.6667, 1.0, 0.1117], ["Si", 0.8333, 0.3333, 0.1117], ["Si", 0.0, 0.6667, 0.1117], ["Si", 0.0, 0.1667, 0.1117], ["C", 0.1667, 0.6667, 0.1257], ["C", 0.3333, 0.0, 0.1257], ["C", 0.1667, 0.1667, 0.1257], ["C", 0.3333, 0.5, 0.1257], ["C", 0.5, 0.8333, 0.1257], ["C", 0.5, 0.3333, 0.1257], ["C", 0.6667, 0.6667, 0.1257], ["C", 0.8333, 0.0, 0.1257], ["C", 0.6667, 0.1667, 0.1257], ["C", 0.8333, 0.5, 0.1257], ["C", 0.0, 0.8333, 0.1257], ["C", 0.0, 0.3333, 0.1257], ["Si", 0.1667, 0.6667, 0.1675], ["Si", 0.3333, 0.0, 0.1675], ["Si", 0.1667, 0.1667, 0.1675], ["Si", 0.3333, 0.5, 0.1675], ["Si", 0.5, 0.8333, 0.1675], ["Si", 0.5, 0.3333, 0.1675], ["Si", 0.6667, 0.6667, 0.1675], ["Si", 0.8333, 0.0, 0.1675], ["Si", 0.6667, 0.1667, 0.1675], ["Si", 0.8333, 0.5, 0.1675], ["Si", 0.0, 0.8333, 0.1675], ["Si", 0.0, 0.3333, 0.1675], ["C", 1.0, 0.5, 0.1814], ["C", 0.1667, 0.8333, 0.1814], ["C", 0.0, 0.0, 0.1814], ["C", 0.1667, 0.3333, 0.1814], ["C", 0.3333, 0.6667, 0.1814], ["C", 0.3333, 0.1667, 0.1814], ["C", 0.5, 0.5, 0.1814], ["C", 0.6667, 0.8333, 0.1814], ["C", 0.5, 1.0, 0.1814], ["C", 0.6667, 0.3333, 0.1814], ["C", 0.8333, 0.6667, 0.1814], ["C", 0.8333, 0.1667, 0.1814], ["Si", 1.0, 0.5, 0.2234], ["Si", 0.1667, 0.8333, 0.2234], ["Si", 0.0, 0.0, 0.2234], ["Si", 0.1667, 0.3333, 0.2234], ["Si", 0.3333, 0.6667, 0.2234], ["Si", 0.3333, 0.1667, 0.2234], ["Si", 0.5, 0.5, 0.2234], ["Si", 0.6667, 0.8333, 0.2234], ["Si", 0.5, 1.0, 0.2234], ["Si", 0.6667, 0.3333, 0.2234], ["Si", 0.8333, 0.6667, 0.2234], ["Si", 0.8333, 0.1667, 0.2234], ["C", 0.1667, 0.6667, 0.2374], ["C", 0.3333, 0.0, 0.2374], ["C", 0.1667, 0.1667, 0.2374], ["C", 0.3333, 0.5, 0.2374], ["C", 0.5, 0.8333, 0.2374], ["C", 0.5, 0.3333, 0.2374], ["C", 0.6667, 0.6667, 0.2374], ["C", 0.8333, 0.0, 0.2374], ["C", 0.6667, 0.1667, 0.2374], ["C", 0.8333, 0.5, 0.2374], ["C", 0.0, 0.8333, 0.2374], ["C", 0.0, 0.3333, 0.2374], ["H", 0.1667, 0.6667, 0.2611], ["H", 0.3333, 0.0, 0.2611], ["H", 0.1667, 0.1667, 0.2611], ["H", 0.3333, 0.5, 0.2611], ["H", 0.5, 0.8333, 0.2611], ["H", 0.5, 0.3333, 0.2611], ["H", 0.6667, 0.6667, 0.2611], ["H", 0.8333, 0.0, 0.2611], ["H", 0.6667, 0.1667, 0.2611], ["H", 0.8333, 0.5, 0.2611], ["H", 0.0, 0.8333, 0.2611], ["H", 0.0, 0.3333, 0.2611], ["Nb", 0.8993, 0.8641, 0.6819], ["O", 0.9517, 0.2931, 0.6927], ["O", 0.1749, 0.0257, 0.9093], ["O", 0.7971, 0.8015, 0.7656], ["Nb", 0.5308, 0.6744, 0.6736], ["O", 0.5602, 0.8335, 0.8812], ["O", 0.7428, 0.5158, 0.7877], ["O", 0.8534, 0.1628, 0.9634], ["O", 0.8926, 0.4303, 0.9013], ["O", 0.9213, 0.0616, 0.8029], ["O", 0.0392, 0.1651, 0.9114], ["Be", 0.5625, 0.9808, 0.7719], ["O", 0.022, 0.7945, 0.7981], ["O", 0.6235, 0.2185, 0.8828], ["Nb", 0.1712, 0.8588, 0.9196], ["O", 0.7997, 0.8543, 0.9151], ["Be", 0.3431, 0.0023, 0.6574], ["O", 0.1368, 0.3246, 0.6453], ["Be", 0.6642, 0.1759, 0.6562], ["O", 0.351, 0.8478, 0.9183], ["O", 0.2161, 0.84, 0.6444], ["O", 0.9876, 0.4875, 0.7373], ["O", 0.7339, 0.0647, 0.911], ["Be", 0.1734, 0.8193, 0.7073], ["O", 0.301, 0.9467, 0.8106], ["Be", 0.3013, 0.9608, 0.8498], ["O", 0.6685, 0.2758, 0.7442], ["O", 0.1792, 0.681, 0.6947], ["O", 0.385, 0.3966, 0.7564], ["O", 0.3192, 0.1707, 0.9633], ["Nb", 0.0828, 0.4262, 0.771], ["O", 0.0945, 0.0257, 0.7631], ["Be", 0.6465, 0.7845, 0.9012], ["O", 0.6499, 0.1719, 0.6924], ["Nb", 0.2063, 0.1822, 0.8781], ["Nb", 0.6127, 0.7624, 0.7805], ["O", 0.8384, 0.5973, 0.8483], ["O", 0.5777, 0.0993, 0.7947], ["O", 0.2957, 0.0985, 0.8593], ["Be", 0.3714, 0.5061, 0.7354], ["O", 0.8412, 0.6427, 0.6446], ["O", 0.1617, 0.3278, 0.7943], ["O", 0.3706, 0.1189, 0.7521], ["Be", 0.0018, 0.1865, 0.7094], ["O", 0.7012, 0.7404, 0.8183], ["O", 0.3323, 0.6649, 0.6456], ["Nb", 0.3446, 0.7466, 0.877], ["O", 0.9877, 0.6996, 0.9178], ["O", 0.4379, 0.5892, 0.802], ["O", 0.8199, 0.1809, 0.6436], ["Be", 0.9799, 0.3184, 0.6572], ["O", 0.7041, 0.3334, 0.8329], ["Be", 0.4061, 0.8353, 0.9492], ["O", 0.3526, 0.6735, 0.9625], ["O", 0.0336, 0.8311, 0.6974], ["Nb", 0.1911, 0.9259, 0.7751], ["O", 0.8048, 0.658, 0.9615], ["Nb", 0.6501, 0.0581, 0.8754], ["Nb", 0.6943, 0.3066, 0.7935], ["Be", 0.4867, 0.8127, 0.7276], ["O", 0.7927, 0.1075, 0.8484], ["O", 0.6875, 0.3345, 0.6432], ["O", 0.4749, 0.8365, 0.7966], ["O", 0.1884, 0.8205, 0.7439], ["Nb", 0.8869, 0.0484, 0.9344], ["O", 0.8157, 0.4754, 0.6909], ["Nb", 0.9155, 0.0262, 0.7641], ["O", 0.4604, 0.9624, 0.8511], ["O", 0.6984, 0.9629, 0.7664], ["O", 0.7038, 0.71, 0.6918], ["O", 0.4741, 0.487, 0.6455], ["Be", 0.7191, 0.7386, 0.9436], ["O", 0.4881, 0.5028, 0.9654], ["Be", 0.4597, 0.9649, 0.815], ["O", 0.6502, 0.8106, 0.6432], ["Nb", 0.8456, 0.5126, 0.9375], ["O", 0.4614, 0.2958, 0.797], ["O", 0.1885, 0.5953, 0.79], ["O", 0.3209, 0.1481, 0.6458], ["O", 0.9897, 0.5182, 0.9631], ["O", 0.3305, 0.9742, 0.6932], ["Be", 0.3408, 0.6751, 0.8074], ["O", 0.1632, 0.2218, 0.6985], ["Be", 0.9221, 0.0979, 0.836], ["O", 0.3189, 0.3535, 0.8477], ["Be", 0.4113, 0.2746, 0.7629], ["O", 0.4428, 0.2605, 0.6989], ["O", 0.4907, 0.9521, 0.7398], ["O", 0.9971, 0.0093, 0.9638], ["Be", 0.2499, 0.2402, 0.9461], ["O", 0.5055, 0.0392, 0.6435], ["Nb", 0.3526, 0.3886, 0.8073], ["O", 0.6913, 0.4908, 0.9053], ["O", 0.4936, 0.6869, 0.7457], ["Be", 0.1381, 0.5654, 0.7186], ["Be", 0.2331, 0.7136, 0.6625], ["O", 0.3088, 0.6617, 0.8414], ["O", 0.4902, 0.7945, 0.6945], ["Nb", 0.8327, 0.675, 0.8118], ["Nb", 0.479, 0.1082, 0.7182], ["O", 0.5624, 0.6485, 0.9205], ["O", 0.9777, 0.4734, 0.6443], ["O", 0.2013, 0.3463, 0.9624], ["O", 0.2156, 0.4976, 0.7361], ["O", 0.3181, 0.3322, 0.9149], ["Nb", 0.3731, 0.5164, 0.9338], ["O", 0.6996, 0.365, 0.9622], ["O", 0.1775, 0.8457, 0.9621], ["O", 0.0478, 0.114, 0.8545], ["O", 0.4005, 0.4973, 0.6981], ["O", 0.9755, 0.2082, 0.7452], ["Nb", 0.7533, 0.4206, 0.8756], ["Nb", 0.8243, 0.3476, 0.714], ["O", 0.9046, 0.0041, 0.7076], ["O", 0.8848, 0.3443, 0.7878], ["O", 0.2956, 0.5851, 0.9027], ["O", 0.6912, 0.8391, 0.9647], ["Nb", 0.326, 0.3089, 0.6775], ["Be", 0.83, 0.4924, 0.6556], ["O", 0.2107, 0.8234, 0.8735], ["O", 0.4949, 0.9763, 0.9646], ["O", 0.9769, 0.9705, 0.6458]]}, "definitions": "The barrier for holes is the channel's valence edge less the insulator's, and that for electrons is the insulator's conduction edge less the channel's. By our own rule, the glass's valence edge passes over one filled level for every 20 anions, which in oxides usually puts it 0.2 to 0.7 eV under the highest, and with nitrogen can put it further. Its conduction edge passes over up to as many empty levels that are spread over fewer than ten atoms.", "run_times": ["r²SCAN and HSE06 on the channel's crystal (8 atoms): 8 s on 16 vCPUs (Intel Xeon).", "melt, quench and vibrations of the glass with PET-MAD, 6 runs (110 atoms): 2,568 to 3,094 s each on 4 vCPUs (AMD EPYC).", "r²SCAN relaxation of the glass in the DFT code, 6 runs (110 atoms): 156 to 408 s each on 16 vCPUs (AMD EPYC, Intel Xeon).", "levels of the glass in the DFT code, once with HSE06 and twice with dielectric-dependent PBE0, 6 runs (110 atoms): 236 to 438 s each on 16 vCPUs (AMD EPYC, Intel Xeon).", "melt and quench of the insulator on the channel with PET-MAD, 10 runs (290 atoms): 595 to 2,209 s each on 16 vCPUs (AMD EPYC, Intel Xeon).", "r²SCAN relaxation of the stack in the DFT code, 10 runs (386 atoms): 203 to 293 s each on 16 vCPUs (Intel Xeon)."]}